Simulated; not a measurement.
{"film": "amorphous InGaZnO₄ (cooled at 3 K/ps)", "defect": "an oxygen vacancy", "method": "Plane-wave PAW DFT in VASP 6.6.1, with the potentials In_d, Ga_d_GW, Zn, O and H, at 450 eV, in a periodic amorphous cell of about 72 metal atoms, made self-consistent at the one k-point (¼, ¼, ¼). Each run begins with a rough one in PBEsol, which in a charged cell gives a BRMIX warning, as it starts from neutral atoms. Every run is a single point at a structure that r²SCAN relaxed in our DFT code, in a cell that a learned potential had quenched. A defect's structure is a minimum from a search about one site. It needn't be the lowest there, nor its charge the stable one. The cell has one defect for about 100 O, and a uniform background cancels any charge. Its O are matched to the perfect film's by the least movement, which also names any vacant site, and a distance from the defect is from the nearest of that site and its H. r²SCAN and LAK are meta-GGAs, and HSE06 is a screened hybrid. A shift is a core electron's binding energy, as XPS sees it, less its element's mean in the perfect cell. An initial-state shift has no hole, and is that of the depth of r²SCAN's 1s level, for the metals too. A shift with the hole comes from the cost in total energy of taking an electron from one atom's O 1s, In 3d, Ga 2p or Zn 2p shell and out of the cell, while the valence electrons relax, without spin, and the atoms and the other core electrons are held. That cost less the 1s level's depth is set against its mean over eight O, or two atoms of that metal, drawn at random from the perfect cell, and the difference is added to the initial-state shift. A defect's cell is aligned with the perfect one on the levels of the half of the atoms that lie furthest from the defect. The atoms described are any hydroxyl's O, the nearest metal to any H on metal and, where electrons are trapped, the nearby metal or pair of metals whose spheres gain most s electrons in r²SCAN. Beside an H, those must also match the metals that hold the electrons in our DFT code. If that leaves no O or no metal, the most changed one is added, which is that within 4 Å whose 1s level the defect moves most, up or down. In, Ga and Zn count as bonded to O within 2.65, 2.35 and 2.5 Å, and to H within 2.45, 2.2 and 2.25, and H to O within 1.3.", "film's_making": "The film is modelled by 8 cubic, periodic and stoichiometric cells of 168 atoms, with no surface and no hydrogen of their own. A learned potential cooled each from a melt, at 3 K/ps from 1,900 to 700 K, at no pressure. r²SCAN relaxed the cells to zero pressure, though a cube keeps a shear stress of about 1 GPa, and aged them: it put a vacancy (neutral, and +2) or a proton at each O, or a hydride beside each metal atom, relaxed, undid that and relaxed again, and kept any form that was over 0.04 eV lower with no O–O or metal–metal bond. A wider search can still find lower ones. A sputtered or ALD film isn't made so, and its structure may differ.", "known_errors": "An initial-state shift can have the wrong sign beside a defect: in our first 450 or so defects, r²SCAN's hole added 0.4 to 1.0 eV at a hydroxyl, and took 0.3 to 1.0 eV from a metal with trapped electrons, 0.2 ± 0.1 from a hydride's metal and 0.1 ± 0.2 from an O beside a vacancy. Beside a charged defect that was alone, with no free carriers, the shifts would be roughly 0.2 eV higher for each positive charge and lower for each negative one, which can be 100% of them, and that isn't added. The few drawn atoms leave the zero of the shifts with a hole unsure by about 0.04 eV, or 8% of a shift of 0.5 eV. In five defects' cells, a cutoff of 600 eV or four k-points moved r²SCAN's shifts by at most 0.01 eV, or 2% of their mean size. Between gases, such shifts were within about 5% of those of PySCF with all electrons, though each metal had only two or three gases. No larger cell was tried, and no second code has repeated a film.", "lab_check": "Against hydroxyls' measured O 1s shifts in eight crystalline hydroxides and oxyhydroxides, r²SCAN's were 14% (0.16 eV) off on average, mostly too small, which passes our bar of 25%. LAK's and HSE06's were 12% off. In amorphous InGaZnO₄, ZnGa₂O₄ and ZnAl₂O₄, seven separations of O 1s from a metal's line, less the same in that metal's own oxide, were 92% (0.23 eV) off in r²SCAN, which misses that bar, though the sources themselves scatter by 0.1 to 0.3 eV. The shifts of metal–metal bonds in GaSe and InSe had the right sign and were 33% too small, but are too few for a test. No shift at a vacancy or a hydride was checked.", "series": "XPS shifts: oxygen vacancies in amorphous InGaZnO₄ (cooled at 3 K/ps)", "cell": {"name": "cell 6, site 120", "atoms_with_no_defect": "In24 Ga24 Zn24 O96", "side_Å": 12.9, "film's_density_g/cm³": 5.88}, "charge": "+2", "metals_about_the_vacant_site_in_the_perfect_film": "In2Ga", "atoms_within_4_Å_of_the_defect_or_described_below,_by_their_numbers_in_this_cell,_xyz_in_Å": "the vacant site: 0.00 0.00 0.00; O 75: 0.07 -1.05 1.69; Ga 43: 0.60 0.77 2.13; O 122: 2.10 0.69 1.04; In 5: 0.03 -2.47 0.10; Zn 62: 2.48 -0.31 -0.82; O 82: -1.24 -1.88 -1.57; In 3: -2.19 0.09 -1.83; O 150: 1.85 -2.05 -0.90; O 116: -1.45 2.00 -1.61; O 118: -2.98 -0.74 0.04; O 74: 0.50 2.83 1.29; O 119: -1.14 1.12 2.74; Zn 61: -2.70 0.21 1.68; O 141: 2.25 1.11 -2.05; In 15: 2.08 2.49 -0.27; Ga 45: -1.05 -1.93 2.91; Zn 67: -1.37 2.89 1.84; O 99: -2.99 2.17 0.90; O 133: -1.39 -3.29 1.70", "about_this_form": ["A wider search in r²SCAN has since found a lower form at this site and charge.", "The film doesn't go back once this defect is undone, so its changes include a lasting rearrangement."], "atoms": [{"line": "O 1s of atom 122", "is": "the most changed O within 4 Å", "neighbours_(and_how_many_O_each_metal_has)": "Ga at 1.85 Å (5 O), Zn at 2.15 Å (4 O), In at 2.23 Å (6 O), In at 2.25 Å (5 O)", "from_the_defect_Å": 2.44, "in_the_perfect_film": "Ga at 1.81 Å (4 O), In at 2.15 Å (5 O), In at 2.17 Å (7 O)", "moved_from_there_Å": 0.74, "initial-state_shift_in_r²SCAN_eV": 0.48, "of_which_the_change_from_the_perfect_film_eV": 0.7, "shift_with_the_hole_eV": {"r²SCAN": 0.35, "LAK": 0.37, "HSE06": 0.4}}, {"line": "Ga 2p of atom 43", "is": "the most changed metal within 4 Å", "neighbours": "O at 1.85, 1.88, 1.92, 1.94 and 2.23 Å; nearest metal Zn at 2.91 Å", "from_the_defect_Å": 2.34, "in_the_perfect_film": "O at 1.81, 1.84, 1.87 and 1.93 Å; nearest metal Zn at 2.95 Å", "moved_from_there_Å": 0.49, "initial-state_shift_in_r²SCAN_eV": 0.41, "of_which_the_change_from_the_perfect_film_eV": 0.66, "shift_with_the_hole_eV": {"r²SCAN": 0.34, "LAK": 0.37, "HSE06": 0.38}}], "other_atoms_within_4_Å": {"columns": "the atom (and its neighbours), its distance from the defect in Å, its initial-state shift in r²SCAN, and the change in that from the perfect film, in eV", "rows": ["O 75 (InGa2) 1.99 0.30 0.24", "In 5 (5 O) 2.47 0.30 0.10", "Zn 62 (4 O, was 5 O) 2.64 0.14 0.26", "O 82 (In3Ga) 2.75 0.73 0.24", "In 3 (5 O) 2.86 0.57 0.15", "O 150 (InGaZn2) 2.91 0.17 0.28", "O 116 (InGa2) 2.95 0.56 0.28", "O 118 (InGaZn) 3.08 -0.04 -0.31", "O 74 (InGa2Zn, was InGaZn2) 3.15 0.39 0.51", "O 119 (Ga2Zn2) 3.17 0.22 0.09", "Zn 61 (5 O) 3.18 0.33 -0.04", "O 141 (InGaZn2) 3.24 0.41 0.55", "In 15 (6 O, was 7 O) 3.25 0.41 -0.07", "Ga 45 (4 O) 3.65 0.29 0.14", "Zn 67 (4 O) 3.69 -0.04 0.15", "O 99 (InGaZn2) 3.80 0.47 0.12", "O 133 (In2GaZn, was InGaZn) 3.95 0.18 0.36"]}, "initial-state_shifts_in_r²SCAN_of_the_cell's_95_O": {"mean_change_from_the_perfect_film_of_the_11_within_4_Å_eV": 0.28, "greatest_eV": {"here": 0.95, "at_the_same_sites_in_the_perfect_film": 0.91}, "number_over_+0.8_eV": {"here": 2, "at_the_same_sites_in_the_perfect_film": 2}}, "rough_addition_to_the_shifts_beside_the_defect_if_it_were_alone,_with_no_background_or_free_carriers,_as_a_point_charge_in_the_film's_calculated_static_permittivity_eV": 0.41, "mean_seconds_for_one_hole_on_16_vCPUs,_with_the_last_two_starting_from_r²SCAN's_orbitals": {"the start in PBEsol": 430, "r²SCAN": 758, "LAK": 698, "HSE06": 2912}, "run_times": ["r²SCAN ground state, with core levels and field gradients, in VASP, 2 runs (167 to 168 atoms): 743 to 799 s each on 16 vCPUs (AMD EPYC, Intel Xeon).", "single points with a core hole in r²SCAN, then LAK, then HSE06, in VASP, 2 runs (167 atoms): 3,477 to 6,122 s each on 16 vCPUs (Intel Xeon).", "LAK ground state, with core levels and field gradients, in VASP (167 atoms): 835 s on 16 vCPUs (Intel Xeon).", "HSE06 ground state, with core levels and field gradients, in VASP (167 atoms): 4,016 s on 16 vCPUs (AMD EPYC)."]}